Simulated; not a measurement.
{"formula": "CaAu2F8", "space_group": "I422", "property": "lattice thermal conductivity", "of": {"temperature_K": 600}, "method": {"name": "the phonons' Boltzmann equation with three-phonon, four-phonon and isotope scattering, and wave-like tunnelling between branches, on forces from r²SCAN", "program": "The DFT code, phono3py 4.13 and FourPhonon 1.3, with our own scripts for the force constants", "known_error": "In our test of r²SCAN near 300 K on 7 crystals with such strongly damped phonons, it was typically a factor of 1.4 from the measured value, and mostly too low."}, "notes": ["The crystal is taken as perfectly ordered, and any mixing of its elements on one kind of site, as in a solid solution, would usually lower the conductivity, and greatly if their masses differ widely.", "The conductivity is a mean over directions, for the perfect lattice as it is at 0 K, whether or not that survives to this temperature.", "The force constants were fitted to the forces in 126 randomly displaced supercells, with Born charges found by perturbation theory with r²SCAN.", "The strongest bonds set the cubic forces' share, which says little of a loosely held atom.", "The carriers' medians are weighted by the heat that each mode carries, and that of the free path needn't be the product of the other two. These medians follow whichever modes still carry the heat, so more scattering can raise them.", "Branches are counted from the lowest at each wavevector.", "The phonons' mesh has 810 wavevectors, and a listed mode's share of the heat is that of all its equivalent wavevectors together. The modes nearest Γ also stand for the longer waves that the mesh misses, so their shares, and those of the lowest frequencies, depend on the mesh. The four-phonon rates are sampled at random, so the lifetime and share of a mode that is scattered mostly that way can be far off.", "Tunnelling between branches is in the conductivity, and is left out of the shares of the heat and of the medians.", "Wavevectors q are in the reciprocal axes of the conventional cell.", "The values leave out spin–orbit coupling.", "The remaining notes are on the crystal's structure and ground state.", "In our tests on compounds of Rh, Ir, Pd, Pt or Au with oxygen or a halogen, the gap in r²SCAN was typically 30 to 50% narrower than HSE06's, which may itself be too wide."], "caution": "Some of these results are doubtful; see the notes after them.", "values": {"conductivity_W_per_m_K": 1.3, "conductivity_by_axis_W_per_m_K": {"a": 1.1, "b": 1.1, "c": 1.6}, "isotopically_pure_conductivity_W_per_m_K": 1.3, "conductivity_in_100_nm_grains_W_per_m_K": 1.1, "conductivity_by_axis_within_one_100_nm_grain_W_per_m_K": {"a": 0.98, "b": 0.98, "c": 1.5}, "frequency_below_which_heat_is_carried_in_100_nm_grains_cm-1": {"50%": 41, "90%": 146}, "percent_of_heat_by_the_lowest_three_branches_in_100_nm_grains": 76, "lattice_thermal_diffusivity_mm2_per_s": 0.5, "isochoric_heat_capacity_MJ_per_m3_K": 2.61, "heat_carriers": {"median_free_path_nm": 8.8, "median_speed_km_per_s": 1.7, "median_lifetime_ps": 4.8, "percent_of_heat_capacity_that_carries_half_the_heat": 1.0}, "frequency_below_which_heat_is_carried_cm-1": {"50%": 37, "90%": 124}, "percent_of_heat_by_frequency_cm-1": {"0 to 25": 32, "25 to 50": 40, "50 to 75": 13, "75 to 100": 4, "100 to 125": 1, "125 to 150": 2, "150 to 175": 1, "175 to 200": 1, "200 to 225": 1, "over 225": 5}, "percent_of_heat_by_branch": {"1": 31, "2": 28, "3": 21, "4": 5, "5": 3, "6": 1, "7 to 33": 11}, "modes_that_carry_the_most_heat": [{"branch": 3, "at": "q = (1/9, 0, 0)", "equivalent_wavevectors": 4, "frequency_cm-1": 19, "speed_km_per_s": 2.9, "lifetime_ps": 26, "percent_of_heat": 5.1}, {"branch": 3, "at": "q = (1/9, 0, 1/5)", "equivalent_wavevectors": 8, "frequency_cm-1": 30, "speed_km_per_s": 3.1, "lifetime_ps": 8.4, "percent_of_heat": 3.4}, {"branch": 1, "at": "q = (1/9, 0, 1/5)", "equivalent_wavevectors": 8, "frequency_cm-1": 15, "speed_km_per_s": 1.6, "lifetime_ps": 28, "percent_of_heat": 2.9}, {"branch": 2, "at": "q = (1/9, 0, 0)", "equivalent_wavevectors": 4, "frequency_cm-1": 13, "speed_km_per_s": 1.9, "lifetime_ps": 32, "percent_of_heat": 2.8}, {"branch": 1, "at": "q = (1/9, 0, 0)", "equivalent_wavevectors": 4, "frequency_cm-1": 13, "speed_km_per_s": 2.0, "lifetime_ps": 29, "percent_of_heat": 2.7}, {"branch": 2, "at": "q = (1/9, 0, 1/5)", "equivalent_wavevectors": 8, "frequency_cm-1": 17, "speed_km_per_s": 1.9, "lifetime_ps": 15, "percent_of_heat": 2.1}, {"branch": 3, "at": "q = (0, 0, 1/5)", "equivalent_wavevectors": 2, "frequency_cm-1": 22, "speed_km_per_s": 3.4, "lifetime_ps": 16, "percent_of_heat": 2.0}, {"branch": 1, "at": "q = (0, 0, 1/5)", "equivalent_wavevectors": 2, "frequency_cm-1": 11, "speed_km_per_s": 1.8, "lifetime_ps": 46, "percent_of_heat": 1.7}], "heat_capacity_weighted_anharmonic_linewidth_percent_of_frequency": 7.1, "that_linewidth_without_four_phonon_scattering_percent": 4.3, "cubic_forces_at_classical_thermal_displacements_percent_of_harmonic": 24, "four_phonon_percent_of_heat_carrying_phonons_scattering": 21, "tunnelling_percent_of_conductivity": 26}, "structure": {"cell": {"a": 5.62, "c": 10.505}, "sites": [["Ca", "2a", 0, 0, 0], ["Au", "4d", 0, 0.5, 0.25], ["F", "16k", 0.1642, 0.3173, 0.8793]], "relaxed_in": "r²SCAN", "starting_structure": "a calculated one, made by putting other elements into a structure from the Materials Project or the Crystallography Open Database and relaxing it with the learned potential PET-OMat"}, "ground_state": {"method": "r²SCAN", "program": "dft", "energy_above_hull_meV_per_atom": 15, "magnetic_order": "none"}, "notes_on_the_results": {"notes": ["The conductivity would be 23% higher without four-phonon scattering, and unchanged in the relaxation-time approximation.", "Our own correction for the longest sound waves, which phono3py's mesh samples poorly, gives 9% of the conductivity.", "The grains' walls are taken to scatter every phonon. The conductivity in grains includes 0.34 W/(m K) of tunnelling, which was calculated again with the walls' scattering added to the modes' widths. The values by axis within one grain include tunnelling.", "Tunnelling isn't calculated again for the mean values without four-phonon scattering and with one isotope of each element, but is held at 0.34 W/(m K).", "By the fitted force constants, the lowest optical mode at Γ is 52 cm⁻¹, moving the atoms mostly along c, with 68% of its kinetic energy on Au and 32% on F; and the lowest mode of the waves that double the cell, at q = (1/2, 0, 1/2), is 41 cm⁻¹, with 68% of its kinetic energy on Au and 25% on F. A mode can be low because its atoms are heavy, so these shares needn't show which atom is held most loosely.", "At 600 K its phonons are strongly damped. Heat then also shifts their frequencies, which is left out, and can change the value by a third or more.", "A separate calculation of its harmonic spectrum, by frozen waves, found no imaginary mode at its own wavevectors.", "The remaining notes are on the crystal's structure and ground state.", "The crystal lies 15 meV per atom above another structure of this formula, one built by analogy with a form of CdAu₂F₈, in space group P4/mcc."]}, "run_times": {"this_property": ["Drawing of randomly displaced supercells: 2 s on 4 vCPUs (Intel Xeon).", "r²SCAN single point, 42 runs: from 8 s (55 atoms, 6 k-points) to 13 s (55 atoms, 9 k-points) on 16 vCPUs (AMD EPYC), summing to 6.6 min.", "r²SCAN single point, 88 runs: from 9 s (33 atoms, 4 k-points) to 28 s (44 atoms, 2×2×2 k-mesh) on 4 vCPUs (AMD EPYC), summing to 26 min.", "r²SCAN DFPT permittivity and Born charges with their ground state (11 atoms, 5×5×5 k-mesh, further k-points of its own for the field's response): 14 s on 16 vCPUs (AMD EPYC).", "phono3py and FourPhonon, phonon Boltzmann transport with three-phonon scattering and randomly sampled four-phonon processes, after a fit of force constants to given forces (11 atoms, 810 three-phonon q-points): 2.8 min on 16 vCPUs (AMD EPYC).", "Together these used 4.3 vCPU-hours."]}}